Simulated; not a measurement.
{"formula": "Cs2TeS4", "space_group": "C2/m", "property": "Bader charges", "method": {"name": "r²SCAN+rVV10, with Bader's analysis of the density", "program": "our DFT code", "known_error": "In our tests on over 100 crystals, our DFT code's and VASP's mean charges of an element differed by 0.01 e in the median, and by about 0.3 e at most, in perchlorates, where our DFT code's match a calculation with all the electrons."}, "notes": ["A Bader charge is not an oxidation state: in a salt it's usually smaller, and in an alloy it also counts how the atoms share the space.", "Our own script averages the atoms' charges, and gives any maximum of the density on a bond between two like atoms of a non-metal or metalloid to those atoms.", "The values leave out spin–orbit coupling.", "The remaining notes are on the crystal's structure and ground state.", "The gap in r²SCAN+rVV10 is typically 20 to 30% too narrow, by our tests."], "values": {"mean_charges_e": {"Cs": 0.81, "Te": 0.5, "S": -0.53}, "mean_basin_volumes_Å3": {"Cs": 37.0, "Te": 34.4, "S": 29.0}}, "structure": {"cell": {"a": 11.503, "b": 8.327, "c": 5.068, "beta": 112.41}, "sites": [["Cs", "4i", 0.3216, 0, 0.6903], ["Te", "2a", 0, 0, 0], ["S", "8j", 0.0663, 0.2316, 0.7068]], "relaxed_in": "r²SCAN+rVV10", "starting_structure": "a calculated one, made by putting other elements into a structure from the Materials Project or the Crystallography Open Database and relaxing it with the learned potential PET-OMat"}, "ground_state": {"method": "r²SCAN+rVV10", "program": "our DFT code", "energy_above_hull_meV_per_atom": 3, "magnetic_order": "none"}, "run_times": {"this_property": ["Our DFT code, r²SCAN+rVV10 single point with Bader charges (7 atoms, 192 k-points): 33 s on 4 vCPUs (Intel Xeon)."]}}